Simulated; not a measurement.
{"formula": "NbSi2", "space_group": "P6_222", "property": "vacancy", "of": {"defect": "Si vacancy", "charge": 0}, "method": {"name": "r²SCAN supercell, relaxed in a fixed cell", "program": "dft", "known_error": "In 25 pure metals the vacancy's energy was 0.3 eV from the measured one on average and up to 1.1 eV off; no alloy or metallic compound was checked, and of magnetic compounds only two oxides, whose O vacancies were 0.3 and 0.9 eV too high."}, "notes": ["It is in a supercell of 72 atoms that repeats every 9.6 Å.", "In the compound the chemical potential of Si is at most its element's, and wherever it is lower, the vacancy costs less by as much."], "structure": {"cell": {"a": 4.796, "c": 6.579}, "sites": [["Nb", "3c", 0.5, 0, 0], ["Si", "6i", 0.1584, 0.3168, 0]], "relaxed_in": "r²SCAN", "starting_structure": "a measured one from the Crystallography Open Database"}, "values": {"formation_energy_with_its_atom_put_in_its_element_eV": 2.47, "the_same_with_no_atom_moved_eV": 2.73, "element_as": "Si (space group Fd-3m)", "change_of_net_moment_muB": 0.0}, "ground_state": {"method": "r²SCAN", "program": "dft", "energy_above_hull_meV_per_atom": 0, "magnetic_order": "none"}, "notes_on_the_results": {"notes": ["Relaxing moves the nearest atoms: 5 Si by 0.09 Å inwards on average; 5 Nb by 0.04 Å outwards on average.", "A learned potential (PET-OMat) gave DFT its first guess, and found no other low minimum by pushing the atoms around this vacancy."]}, "run_times": {"this_property": ["The learned potential PET-OMat, relaxations of a supercell with a vacancy (71 atoms, 1 defect position): 27 s on 16 vCPUs (AMD EPYC).", "r²SCAN relaxation in a fixed cell, 2 runs (18 k-points): 4.3 min (72 atoms, 4 steps) and 5.1 min (71 atoms, 5 steps) on 16 vCPUs (AMD EPYC).", "r²SCAN single point, 4 runs (71 atoms): from 35 s (18 k-points) to 8.9 min (180 k-points) on 16 vCPUs, summing to 16 min.", "r²SCAN single point, 2 runs (9 atoms): 3 s (144 k-points) and 14 s (1,440 k-points) on 4 vCPUs (AMD EPYC).", "Together these used 6.8 vCPU-hours.", "Its runs, timed or not, include those on the perfect crystal, but not any shared ones behind its element's energy."]}}